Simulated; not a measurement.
{"step": "CH3CHCHCH2* → CH2CHCHCH2* + H*", "face": "Ru(10-15)", "about": "Part of a network of reactions for the thermal atomic layer deposition of Ru on itself. The slab was cut from the crystal at rev-vdW-DF2's lattice (a = 2.711, c = 4.276 Å), and is 7.2 Å thick, with its lowest 50% of atoms held. It has narrow (0001) terraces, between steps of both close-packed sorts. In rev-vdW-DF2's tests of this slab with Cl, CO and an adatom, a finer k-mesh than the energies' moved an energy of adsorption by up to 0.01 eV (0.6%), a wider cell (where the site was the same) by 0.01 eV (0.6%), and more held layers by 0.13 eV (7.0%), where the percentages are of those energies' mean size.", "method": "Plane-wave PAW DFT in our DFT code. rev-vdW-DF2 made the structures and vibrations, from starts that learned potentials proposed, and r²SCAN+rVV10, optB88-vdW and RPBE are single points on those structures. optB88-vdW is close kin to rev-vdW-DF2, so their agreement shows little, and RPBE has no dispersion, so it binds large fragments too weakly. A star marks what is adsorbed. Each fragment is alone in its cell on a clean face, where a film that grows is crowded and rough. Energies are electronic, with no zero-point energy unless they say so. The slab is Ru80, with its lowest 40 atoms held, in a cell of 1.35 nm² by 25 Å, with a dipole correction. Its k-mesh is 2×2 shifted for structures and 3×3 for energies, which are extrapolated from a Gaussian smearing of 0.2 eV. Each energy had a search for lower electronic states. rev-vdW-DF2's also tested for a magnet, and the other methods have spin only where it found one. Wavenumbers are with the slab held still, so by the reduced mass the stretch of a bond to one of its atoms is too low, by up to about half where that atom is much the lighter. Reactants and products are each at their lowest found, and apart, from runs that aren't among those timed here. Atoms count as bonded within 1.22 times the sum of their covalent radii plus 0.1 Å, and hollows of different stacking aren't told apart.", "search": "The learned potential PET-MAD began 18 scans and 40 guesses with the bonds half made, and refined the lowest, which it also tried at 24 other places. Another learned potential climbed from 32 copies of the lowest tops. DFT tried 4 of the lowest paths, and a lower one may exist. Moves between sites and conformers are taken to be faster than the step. One calculator jumped between all these structures, which is the likely cause of any warning on its trajectory's energy.", "known_errors": ["Against 15 barriers of small molecules on Ru, Rh, Ir and NiAl, derived from measurements (three are those of functionals that match molecular beams, one of them RPBE), the mean absolute error was 0.41 eV (46% of the mean size) in rev-vdW-DF2, 0.50 (55%) in r²SCAN+rVV10, 0.35 (39%) in optB88-vdW and 0.16 (18%) in RPBE. On average rev-vdW-DF2 put the 7 from the gas 0.56 eV (77%) too low, the 5 splittings on the surface 0.29 eV (31%) too low and the 3 recombinations 0.28 eV (22%) too high. In rev-vdW-DF2, 29 differences between them of over 0.2 eV (0.87 on average) were 58% off, and 86% had the right sign. So rev-vdW-DF2 missed our pass mark (0.2 eV and 25%, with differences under 50% off and 85% right in sign). RPBE met it. Trends between faces are barely tested. No measured case had a halogen, a precursor or a large ligand, or was on Mo or a silicide.", "A random 162 steps were searched again on PET-MAD alone, about three times as hard and from another seed. In rev-vdW-DF2 its top was over 0.1 eV lower (about 14% of a typical barrier) in 24, and that much higher in 11. Only 10 of the lower ones were converged saddles that lead to the products, and those were at most 0.5 eV lower.", "As a test of the program alone, VASP made r²SCAN+rVV10 single points on the same structures for 1099 steps of smaller fragments without spin. Its barriers differed from our DFT code's by a mean 0.004 eV (0.6% of their mean size), and by at most 0.03."], "outcome": "The top is a saddle that was converged on DFT's forces, with a negative curvature along its mode. DFT relaxations from its two sides gave the structures before and after it. Those could stop at 0.05 eV/Å, so either may be a shelf and no true minimum.", "top_above_the_reactants_eV": {"rev-vdW-DF2": 0.06, "r²SCAN+rVV10": 0.02, "optB88-vdW": 0.18, "RPBE": 0.19, "range": "0.17 eV, 151% of their mean size (0.16 eV without RPBE)"}, "reaction_energy_eV": {"rev-vdW-DF2": -0.58, "r²SCAN+rVV10": -0.68, "optB88-vdW": -0.51, "RPBE": -0.44, "range": "0.24 eV, 43% of their mean size (0.17 eV without RPBE)", "signs": "agree"}, "rates": {"about": "By transition-state theory, at kT/h over the highest in free energy of the top and the two sides, with no tunnelling, diffusion or count of equivalent paths. Where two fragments meet, a constant is per site, and is to be multiplied by both coverages. The adsorbate's atoms vibrate harmonically on a rigid slab, with imaginary modes and those under 50 cm⁻¹ raised to that, which understates the entropy of what is loosely bound.", "°C": [200, 300, 400], "forward": {"rev-vdW-DF2_zero_point_change_to_the_top_eV": -0.12, "rev-vdW-DF2_prefactor_over_the_top_at_300_°C_per_s": "2.3e+12", "log10_rate_constant_per_s": {"rev-vdW-DF2": [12.9, 12.9, 12.8], "r²SCAN+rVV10": [13.0, 13.1, 13.1], "optB88-vdW": [11.7, 11.9, 12.0], "RPBE": [11.6, 11.7, 11.9], "range": [1.4, 1.4, 1.2], "range_without_RPBE": [1.3, 1.2, 1.1]}}, "backward": {"rev-vdW-DF2_zero_point_change_to_the_top_eV": 0.01, "rev-vdW-DF2_prefactor_over_the_top_at_300_°C_per_s": "7.6e+12", "log10_rate_constant_per_s": {"rev-vdW-DF2": [5.9, 7.1, 8.0], "r²SCAN+rVV10": [4.9, 6.5, 7.6], "optB88-vdW": [5.5, 6.8, 7.7], "RPBE": [6.0, 7.3, 8.1], "range": [1.1, 0.8, 0.5], "range_without_RPBE": [1.0, 0.6, 0.4]}}}, "in_rev-vdW-DF2": {"apart": {"CH3CHCHCH2*": "C to 1 Ru (×2); C to 2 Ru", "CH2CHCHCH2*": "C to 1 Ru (×2); C to 2 Ru (×2)", "H*": "H to 2 Ru"}, "along_the_path": {"before": {"eV_against_the_top_on_the_structures_mesh": -0.03, "parting_C8–H11_Å": 1.19, "bonded": "C to 2 Ru (×2); C to 1 Ru (×2); H to 1 Ru"}, "top": {"eV_against_the_top_on_the_structures_mesh": 0.0, "parting_C8–H11_Å": 1.39, "bonded": "C to 2 Ru (×2); C to 1 Ru (×2); H to 1 Ru"}, "after": {"eV_against_the_top_on_the_structures_mesh": -0.46, "parting_C8–H11_Å": 2.3, "bonded": "C to 2 Ru; C to 1 Ru (×3); H to 2 Ru"}}, "at_the_top": {"bonds_to_the_slab_Å": {"C1–Ru(s)": [2.25, 2.52], "C4–Ru(s)": [2.12], "C6–Ru(s)": [2.37, 2.52], "C8–Ru(s)": [2.28], "H11–Ru(s)": [1.75]}, "own_bonds_Å": {"C1–C4": 1.45, "C4–C6": 1.45, "C6–C8": 1.47, "C8–H11": 1.39}, "bader_charge_e": -0.33, "bader_charges_e": {"C1": -0.21, "C4": -0.11, "C6": -0.12, "C8": -0.1}, "work_function_eV": {"clean": 4.87, "with_it": 4.35}, "d_band_centre_of_the_bonded_atoms_when_clean_eV": -1.32, "largest_move_of_a_slab_atom_Å": 0.09, "wavenumbers_cm-1": "653i 70 97 108 275 307 335 367 454 501 585 672 817 844 857 900 945 1079 1106 1130 1157 1198 1281 1380 1405 1424 1669 2895 2982 3026 3045 3060 3060", "structure_Å": "C1 0.00 0.00 1.83; H2 0.96 0.17 2.34; H3 -0.75 0.79 2.02; C4 -0.53 -1.35 1.80; H5 -1.61 -1.50 1.76; C6 0.31 -2.51 1.94; H7 1.32 -2.35 2.34; C8 -0.23 -3.87 2.07; H9 0.23 -4.45 2.89; H10 -1.33 -3.93 2.09; H11 0.05 -4.89 1.17; Ru(s) 0.31 -1.07 -0.12; Ru(s) 0.02 1.61 -0.11; Ru(s) 0.58 -3.76 -0.06"}}, "run_times": ["a search for a fragment's poses with the learned potential PET-MAD (91 atoms): 736 s on 16 vCPUs (AMD EPYC).", "a search for a step's saddles with the learned potential PET-MAD (91 atoms): 1,478 s on 16 vCPUs (Intel Xeon).", "rev-vdW-DF2 search for a saddle and its ends in our DFT code, with the learned potential PET-MAD choosing the steps, 2 runs (91 atoms): 442 to 3,291 s each on 16 vCPUs (AMD EPYC, Intel Xeon).", "rev-vdW-DF2 relaxation of a slab in our DFT code (80 atoms): 45 s on 16 vCPUs (AMD EPYC).", "rev-vdW-DF2 single point on a slab in our DFT code, with a search for lower electronic states, 3 runs (80 to 91 atoms): 31 to 464 s each on 16 vCPUs (AMD EPYC).", "r²SCAN+rVV10 single point on a slab in our DFT code, with a search for lower electronic states, 2 runs (80 to 91 atoms): 170 to 281 s each on 16 vCPUs (AMD EPYC).", "optB88-vdW single point on a slab in our DFT code, with a search for lower electronic states, 2 runs (80 to 91 atoms): 45 to 74 s each on 16 vCPUs (AMD EPYC).", "RPBE single point on a slab in our DFT code, with a search for lower electronic states, 2 runs (80 to 91 atoms): 39 to 78 s each on 16 vCPUs (AMD EPYC, Intel Xeon).", "searches for saddles and their ends with a learned potential, and not DFT (91 atoms): 14 s on one shared H100.", "rev-vdW-DF2 force constants of an adsorbate by finite differences in our DFT code, 2 runs (91 atoms): 1,009 to 1,312 s each on 16 vCPUs (AMD EPYC, Intel Xeon)."]}